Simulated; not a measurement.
{"formula": "Sr2La2MgMnO8", "space_group": "Pmm2", "property": "orbital make-up of the electronic states", "method": {"name": "r²SCAN+U (U = 1.7 eV on Mn), with Löwdin's projections of the states", "program": "our DFT code", "known_error": "In our tests on eleven compounds of Cr to Ni, VASP's U, which acts on other orbitals than our DFT code's, gave the d states 1 to 9 points more of the valence edge, in one made the lowest empty state another band's, and moved the d states' centre up by up to 0.4 eV and the anion's p down by up to 0.6 in the five where those were compared, while another choice of orbitals often changes a share by 10 to 60% of itself."}, "notes": ["Our DFT code projects the states on free atoms' orbitals, made orthogonal by Löwdin's method, and our own script averages over energy, so counts and shares are approximate.", "A shell's centre is the mean energy of the middle 80% of its filled states, over all its element's atoms, and its marks are the means around their 10% and 90% points. Its count includes its share of the bonds, so a formally empty shell has one too.", "What a shell has below the lowest energy that is counted, as in the 2s bands of N, O and F, is left out, so its count can be short.", "Energies are from the valence-band top, and states are counted down to −12 eV. A shell may have gaps between its marks, so its centre is a mean and needn't be a level. Weight in a distant band can pull a mark far out, and the centre too.", "The U lowers the filled states of the shell that it acts on and raises the empty ones, so these figures depend on its size.", "The shares of the highest filled and the lowest empty state are means over any states that are degenerate with them. Those within 0.3 eV can differ, since a flatter band nearby can outweigh that state.", "The rest of the states lies in shells that aren't named, such as most elements' outer s, or in no orbital, as between the atoms. Most metals' empty p shells aren't projected on, so their neighbours' counts and shares take in part of that weight.", "The empty d shell of Sr is projected on for the shares, and not for the counts.", "The d shells of Sr and La are wide enough to take in part of the neighbours' states, so their weight in the filled states can be too high.", "The f shell of La is empty in the free atom, so its count is mixed in from other states, and its weight in the filled states depends much on the projection.", "The remaining notes are on the crystal's structure and ground state.", "In our tests on oxides, the gap in r²SCAN with a U missed measured ones by 0.5 eV on average, and was about as often too wide as too narrow.", "r²SCAN+U can choose the wrong magnetic order, or give one to a crystal that really has none."], "structure": {"cell": {"a": 5.441, "b": 5.442, "c": 12.533}, "sites": [["Sr", "1a", 0, 0, 0], ["Sr", "1a", 0, 0, 0.2821], ["Sr", "1b", 0, 0.5, 0.4975], ["Sr", "1c", 0.5, 0, 0.7846], ["La", "1b", 0, 0.5, 0.7786], ["La", "1c", 0.5, 0, 0.5031], ["La", "1d", 0.5, 0.5, -0.0001], ["La", "1d", 0.5, 0.5, 0.2816], ["Mg", "1c", 0.5, 0, 0.1391], ["Mg", "1d", 0.5, 0.5, 0.6413], ["Mn", "1a", 0, 0, 0.6413], ["Mn", "1b", 0, 0.5, 0.1435], ["O", "1a", 0, 0, 0.4837], ["O", "1a", 0, 0, 0.7979], ["O", "1b", 0, 0.5, 0.2978], ["O", "1b", 0, 0.5, 0.9757], ["O", "1c", 0.5, 0, 0.3179], ["O", "1c", 0.5, 0, 0.9748], ["O", "1d", 0.5, 0.5, 0.4672], ["O", "1d", 0.5, 0.5, 0.8144], ["O", "4i", 0.2408, 0.2446, 0.6413], ["O", "4i", 0.2459, 0.263, 0.1424]], "relaxed_in": "r²SCAN+U (U = 1.7 eV on Mn)", "starting_structure": "a calculated one from the Materials Project"}, "values": {"filled_shells": {"La 5d": {"electrons_per_atom": 1.2, "centre_eV": -2.16, "lower_mark_eV": -3.9, "upper_mark_eV": -1.0}, "La 4f": {"electrons_per_atom": 0.2, "centre_eV": -1.38, "lower_mark_eV": -3.3, "upper_mark_eV": -0.4}, "Mn 3d": {"electrons_per_atom": 4.8, "centre_eV": -3.68, "lower_mark_eV": -5.0, "upper_mark_eV": -0.8}, "O 2p": {"electrons_per_atom": 5.1, "centre_eV": -1.8, "lower_mark_eV": -4.0, "upper_mark_eV": -0.5}}, "shares_within_0.3_eV_of_the_valence_band_top_percent": {"O 2p": 90, "Mn 3d": 3, "Sr 4d": 2, "La 5d": 1, "La 4f": 1, "the rest": 3}, "shares_within_0.3_eV_of_the_conduction_band_bottom_percent": {"Mn 3d": 50, "O 2p": 38, "La 5d": 2, "Sr 4d": 2, "La 4f": 1, "the rest": 7}, "shares_of_the_highest_filled_state_percent": {"O 2p": 90, "Mn 3d": 4, "Sr 4d": 1, "La 5d": 1, "La 4f": 1, "the rest": 4}, "shares_of_the_lowest_empty_state_percent": {"Mn 3d": 50, "O 2p": 38, "La 5d": 3, "Sr 4d": 2, "La 4f": 1, "the rest": 7}}, "ground_state": {"method": "r²SCAN+U", "program": "our DFT code", "energy_above_hull_meV_per_atom": 0, "magnetic_order": "antiferromagnetic"}, "run_times": {"this_property": ["Our DFT code, r²SCAN+U single point with density of states, 2 runs (56 atoms, 48 k-points, 320-point k-mesh for the density of states, spin-polarised): 11 to 14 min each on 16 vCPUs (AMD EPYC).", "Of these, the runs added for the analysis of the shells (methods run: r²SCAN+U) used 2.8 vCPU-hours.", "Of these, the runs added for the analysis of the band edges (methods run: r²SCAN+U) used 3.7 vCPU-hours.", "A calculation may also rest on runs that weren't added for it."]}}